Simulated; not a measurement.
{"step": "tmm* → CH2C(CH)CH2* + H*", "abbreviations": {"tmm": "trimethylenemethane, C4H6"}, "face": "Ru(0001)", "about": "Part of a network of reactions for the thermal atomic layer deposition of Ru on itself. The slab was cut from the crystal at rev-vdW-DF2's lattice (a = 2.711, c = 4.276 Å), and is 6.4 Å thick, with its lowest 50% of atoms held. In rev-vdW-DF2's tests of this slab with Cl, CO and an adatom, a finer k-mesh than the energies' moved an energy of adsorption by up to 0.01 eV (0.5%), a wider cell (where the site was the same) by 0.01 eV (0.6%), and more held layers by 0.07 eV (3.3%), where the percentages are of those energies' mean size.", "method": "Plane-wave PAW DFT in our DFT code. rev-vdW-DF2 made the structures and vibrations, from starts that learned potentials proposed, and r²SCAN+rVV10, optB88-vdW and RPBE are single points on those structures. optB88-vdW is close kin to rev-vdW-DF2, so their agreement shows little, and RPBE has no dispersion, so it binds large fragments too weakly. A star marks what is adsorbed. Each fragment is alone in its cell on a clean face, where a film that grows is crowded and rough. Energies are electronic, with no zero-point energy unless they say so. The slab is Ru64, with its lowest 32 atoms held, in a cell of 1.02 nm² by 22.5 Å, with a dipole correction. Its k-mesh is 2×2 shifted for structures and 3×3 shifted for energies, which are extrapolated from a Gaussian smearing of 0.2 eV. Each energy had a search for lower electronic states. rev-vdW-DF2's also tested for a magnet, and the other methods have spin only where it found one. Wavenumbers are with the slab held still, so by the reduced mass the stretch of a bond to one of its atoms is too low, by up to about half where that atom is much the lighter. Reactants and products are each at their lowest found, and apart, from runs that aren't among those timed here. Atoms count as bonded within 1.22 times the sum of their covalent radii plus 0.1 Å, and hollows of different stacking aren't told apart.", "search": "The learned potential PET-MAD began 18 scans and 40 guesses with the bonds half made, and refined the lowest, which it also tried at 24 other places. DFT tried 2 of the lowest paths, and a lower one may exist. Moves between sites and conformers are taken to be faster than the step. One calculator jumped between all these structures, which is the likely cause of any warning on its trajectory's energy.", "known_errors": ["Against 15 barriers of small molecules on Ru, Rh, Ir and NiAl, derived from measurements (three are those of functionals that match molecular beams, one of them RPBE), the mean absolute error was 0.41 eV (46% of the mean size) in rev-vdW-DF2, 0.50 (55%) in r²SCAN+rVV10, 0.35 (39%) in optB88-vdW and 0.16 (18%) in RPBE. On average rev-vdW-DF2 put the 7 from the gas 0.56 eV (77%) too low, the 5 splittings on the surface 0.29 eV (31%) too low and the 3 recombinations 0.28 eV (22%) too high. In rev-vdW-DF2, 29 differences between them of over 0.2 eV (0.87 on average) were 58% off, and 86% had the right sign. So rev-vdW-DF2 missed our pass mark (0.2 eV and 25%, with differences under 50% off and 85% right in sign). RPBE met it. Trends between faces are barely tested. No measured case had a halogen, a precursor or a large ligand, or was on Mo or a silicide.", "A random 162 steps were searched again on PET-MAD alone, about three times as hard and from another seed. In rev-vdW-DF2 its top was over 0.1 eV lower (about 14% of a typical barrier) in 24, and that much higher in 11. Only 10 of the lower ones were converged saddles that lead to the products, and those were at most 0.5 eV lower.", "As a test of the program alone, VASP made r²SCAN+rVV10 single points on the same structures for 1099 steps of smaller fragments without spin. Its barriers differed from our DFT code's by a mean 0.004 eV (0.6% of their mean size), and by at most 0.03."], "outcome": "The top is a saddle that was converged on DFT's forces, with a negative curvature along its mode. DFT relaxations from its two sides gave the structures before and after it. Those could stop at 0.05 eV/Å, so either may be a shelf and no true minimum.", "top_above_the_reactants_eV": {"rev-vdW-DF2": 0.77, "r²SCAN+rVV10": 0.75, "optB88-vdW": 0.91, "RPBE": 0.88, "range": "0.16 eV, 19% of their mean size (0.16 eV without RPBE)"}, "reaction_energy_eV": {"rev-vdW-DF2": 0.2, "r²SCAN+rVV10": 0.14, "optB88-vdW": 0.34, "RPBE": 0.33, "range": "0.20 eV, 79% of their mean size (0.20 eV without RPBE)", "signs": "agree"}, "rates": {"about": "By transition-state theory, at kT/h over the highest in free energy of the top and the two sides, with no tunnelling, diffusion or count of equivalent paths. Where two fragments meet, a constant is per site, and is to be multiplied by both coverages. The adsorbate's atoms vibrate harmonically on a rigid slab, with imaginary modes and those under 50 cm⁻¹ raised to that, which understates the entropy of what is loosely bound.", "°C": [200, 300, 400], "forward": {"rev-vdW-DF2_zero_point_change_to_the_top_eV": -0.18, "rev-vdW-DF2_prefactor_over_the_top_at_300_°C_per_s": "6.2e+12", "log10_rate_constant_per_s": {"rev-vdW-DF2": [6.4, 7.6, 8.4], "r²SCAN+rVV10": [6.6, 7.7, 8.5], "optB88-vdW": [5.0, 6.4, 7.4], "RPBE": [5.2, 6.6, 7.6], "range": [1.6, 1.3, 1.1], "range_without_RPBE": [1.6, 1.3, 1.1]}}, "backward": {"rev-vdW-DF2_zero_point_change_to_the_top_eV": 0.01, "rev-vdW-DF2_prefactor_over_the_top_at_300_°C_per_s": "1.0e+13", "log10_rate_constant_per_s": {"rev-vdW-DF2": [6.7, 7.9, 8.7], "r²SCAN+rVV10": [6.3, 7.5, 8.4], "optB88-vdW": [6.9, 8.0, 8.8], "RPBE": [6.9, 8.0, 8.8], "range": [0.6, 0.5, 0.4], "range_without_RPBE": [0.6, 0.5, 0.4]}}}, "in_rev-vdW-DF2": {"apart": {"tmm*": "C to 1 Ru (×3)", "CH2C(CH)CH2*": "C to 3 Ru; C to 1 Ru (×3)", "H*": "H to 3 Ru"}, "along_the_path": {"before": {"eV_against_the_top_on_the_structures_mesh": -0.35, "parting_C8–H10_Å": 1.14, "bonded": "C to 1 Ru (×3); C to 2 Ru"}, "top": {"eV_against_the_top_on_the_structures_mesh": 0.0, "parting_C8–H10_Å": 1.6, "bonded": "C to 1 Ru (×3); C to 3 Ru; H to 1 Ru"}, "after": {"eV_against_the_top_on_the_structures_mesh": -0.53, "parting_C8–H10_Å": 2.93, "bonded": "C to 1 Ru (×3); C to 3 Ru; H to 3 Ru"}}, "at_the_top": {"bonds_to_the_slab_Å": {"C1–Ru(s)": [2.18], "C4–Ru(s)": [2.18], "C5–Ru(s)": [2.25], "C8–Ru(s)": [2.05, 2.2, 2.41], "H10–Ru(s)": [1.67]}, "own_bonds_Å": {"C1–C4": 1.47, "C4–C5": 1.43, "C4–C8": 1.47}, "bader_charge_e": -0.57, "bader_charges_e": {"C1": -0.15, "C4": -0.05, "C5": -0.15, "C8": -0.34}, "work_function_eV": {"clean": 5.3, "with_it": 4.63}, "d_band_centre_of_the_bonded_atoms_when_clean_eV": -1.46, "largest_move_of_a_slab_atom_Å": 0.16, "wavenumbers_cm-1": "811i 99 148 216 326 370 398 446 514 581 594 639 714 805 841 874 934 958 1002 1069 1268 1289 1402 1426 1798 2747 2970 3007 3038 3089", "structure_Å": "C1 0.00 0.00 2.18; H2 0.94 -0.25 2.68; H3 -0.43 0.93 2.57; C4 -0.95 -1.12 2.13; C5 -0.57 -2.49 2.30; H6 -1.33 -3.20 2.64; H7 0.45 -2.72 2.62; C8 -2.30 -0.93 1.58; H9 -3.14 -1.42 2.14; H10 -2.67 0.62 1.71; Ru(s) 0.30 0.35 0.05; Ru(s) -1.05 -2.04 0.15; Ru(s) -2.46 0.44 0.06; Ru(s) -3.80 -2.01 0.03"}}, "run_times": ["a search for a fragment's poses with the learned potential PET-MAD (74 atoms): 191 s on 16 vCPUs (AMD EPYC).", "a search for a step's saddles with the learned potential PET-MAD (74 atoms): 276 s on 16 vCPUs (AMD EPYC).", "rev-vdW-DF2 search for a saddle and its ends in our DFT code, with the learned potential PET-MAD choosing the steps (74 atoms): 424 s on 16 vCPUs (AMD EPYC).", "rev-vdW-DF2 relaxation of a slab in our DFT code (64 atoms): 29 s on 16 vCPUs (AMD EPYC).", "rev-vdW-DF2 single point on a slab in our DFT code, with a search for lower electronic states, 3 runs (64 to 74 atoms): 16 to 310 s each on 16 vCPUs (AMD EPYC).", "r²SCAN+rVV10 single point on a slab in our DFT code, with a search for lower electronic states, 2 runs (64 to 74 atoms): 117 to 130 s each on 16 vCPUs (AMD EPYC).", "optB88-vdW single point on a slab in our DFT code, with a search for lower electronic states, 2 runs (64 to 74 atoms): 32 to 44 s each on 16 vCPUs (AMD EPYC).", "RPBE single point on a slab in our DFT code, with a search for lower electronic states, 2 runs (64 to 74 atoms): 24 to 33 s each on 16 vCPUs (AMD EPYC).", "rev-vdW-DF2 force constants of an adsorbate by finite differences in our DFT code, 2 runs (74 atoms): 292 to 404 s each on 16 vCPUs (AMD EPYC)."]}